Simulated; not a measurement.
{"formula": "C12H11NO4", "space_group": "P-1", "property": "spin–orbit splittings at the band edges", "method": {"name": "r²SCAN with spin–orbit coupling", "program": "dft", "known_error": "In our tests on 11 semiconductors with no atom heavier than tellurium, r²SCAN's split-off energies were typically 5% under the measured ones (in Carrier and Wei, arXiv:cond-mat/0403409), while its gaps are usually too narrow, and its spin splittings have had only one test against measurement (Sakano et al., arXiv:1205.3005)."}, "notes": ["The bands, and so the gap, were made self-consistent with spin–orbit coupling, with no atom moved.", "The crystal has an inversion, which with time reversal keeps every level twofold, so no band's spins are split.", "Coordinates of k are in the reciprocal axes of the conventional cell.", "The remaining notes are on the crystal's structure and ground state.", "In a crystal of molecules, the gap in r²SCAN+rVV10 was typically 35 to 45% narrower than by G₀W₀ in our tests."], "structure": {"cell": {"a": 6.877, "b": 8.542, "c": 8.954, "alpha": 90.59, "beta": 104.61, "gamma": 91.59}, "sites": [["C", "2i", 0.1651, 0.2315, 0.4089], ["C", "2i", 0.1737, 0.3507, 0.286], ["C", "2i", 0.2045, 0.3211, 0.5554], ["C", "2i", 0.2158, 0.2776, 0.7054], ["C", "2i", 0.226, 0.0693, 0.3925], ["C", "2i", 0.2455, 0.4764, 0.521], ["C", "2i", 0.2556, 0.9186, 0.011], ["C", "2i", 0.2689, 0.3921, 0.8223], ["C", "2i", 0.2485, 0.636, 0.2864], ["C", "2i", 0.3015, 0.591, 0.6354], ["C", "2i", 0.3125, 0.5455, 0.7868], ["C", "2i", 0.3112, 0.0256, 0.2598], ["H", "2i", 0.1333, 0.8547, 0.9317], ["H", "2i", 0.1823, 0.6189, 0.1631], ["H", "2i", 0.1834, 0.1571, 0.7308], ["H", "2i", 0.2729, 0.3627, 0.9404], ["H", "2i", 0.2916, 0.0091, 0.4995], ["H", "2i", 0.1692, 0.7277, 0.3296], ["H", "2i", 0.299, 0.0237, 0.9581], ["H", "2i", 0.3359, 0.7112, 0.6112], ["H", "2i", 0.3557, 0.6328, 0.8787], ["H", "2i", 0.3868, 0.847, 0.0512], ["H", "2i", 0.4076, 0.6694, 0.3068], ["O", "2i", 0.0202, 0.1049, 0.3667], ["O", "2i", 0.145, 0.3249, 0.148], ["O", "2i", 0.1773, 0.9628, 0.1405], ["O", "2i", 0.4901, 0.0426, 0.2698], ["N", "2i", 0.2226, 0.4914, 0.3618]], "relaxed_in": "r²SCAN+rVV10", "starting_structure": "a measured one from the Crystallography Open Database"}, "values": {"r²SCAN_gap_without_the_coupling_eV": 3.13, "r²SCAN_gap_with_the_coupling_eV": 3.13, "valence_top_at": "zone-boundary point k = (0.5, 0, −0.5)", "conduction_bottom_at": "zone-boundary point k = (0, 0.5, 0)", "valence_spin_splitting_meV": 0, "valence_spin_splitting_coefficient_α_eV_Å": 0, "conduction_spin_splitting_meV": 0, "conduction_spin_splitting_coefficient_α_eV_Å": 0}, "ground_state": {"method": "r²SCAN+rVV10", "program": "dft", "energy_above_hull_meV_per_atom": 259, "magnetic_order": "none"}, "notes_on_the_results": {"notes": ["Without the coupling, neither edge is a threefold level that lies clear of the other bands, so no split-off energy is given.", "The remaining notes are on the crystal's structure and ground state.", "Its volume ends 7% smaller than in the measured structure from which it began. The calculation leaves out thermal and zero-point expansion."]}, "run_times": {"this_property": ["r²SCAN single point, 2 runs (56 atoms): 5 s (24 k-points) and 10 s (72 k-points) on 16 vCPUs (AMD EPYC).", "r²SCAN single point with band energies, 3 runs (56 atoms, 24 k-points): from 15 s (bands at 67 k-points) to 51 s (bands at 107 k-points) on 16 vCPUs, summing to 89 s.", "r²SCAN+SOC single point with band energies (56 atoms, 24 k-points, with a search for the band edges over many further k-points): 16 s on 16 vCPUs (AMD EPYC).", "Together these used 32 vCPU-minutes."]}}